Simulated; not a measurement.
{"formula": "Cs2PdSe8", "space_group": "I4_1/acd", "property": "relaxed structure and ground state", "method": {"name": "PBE", "program": "dft", "in_general": "The crystal is relaxed with density functional theory in a plane-wave PAW code, using PBE, a GGA functional, with spin. DFT starts from a learned potential's guess (PET-MAD or PET-OMat) where that lies near the starting structure, and from the starting structure too where the guess goes far. A few collinear magnetic orders are tried wherever a moment survives, and the relaxation keeps the starting symmetry unless such an order lowers it. All this is at 0 K, for perfectly ordered crystals, without zero-point energy, spin–orbit coupling, a Hubbard U or long-range dispersion forces."}, "structure": {"origin_choice": 2, "cell": {"a": 15.386, "c": 13.558}, "sites": [["Cs", "16f", 0.1147, 0.3647, 0.125], ["Pd", "8a", 0, 0.25, 0.375], ["Se", "32g", 0.0327, 0.0932, 0.8817], ["Se", "32g", 0.089, 0.0061, 0.3387]], "relaxed_in": "PBE", "starting_structure": "a calculated one from the Materials Project", "before_relaxation": {"space_group": "I4_1/acd", "origin_choice": 2, "cell": {"a": 15.221, "c": 13.165}, "sites": [["Cs", "16f", 0.1156, 0.3656, 0.125], ["Pd", "8a", 0, 0.25, 0.375], ["Se", "32g", 0.0289, 0.0917, 0.8841], ["Se", "32g", 0.0928, 0.0047, 0.3404]]}}, "values": {"volume_Å3_per_atom": 36.47, "density_g_per_cm3": 4.16, "formation_energy_eV_per_atom": -0.518, "band_gap_eV": 1.24, "least_direct_gap_eV": 1.24, "magnetic_order": "none"}, "notes_on_the_results": {"notes": ["Relaxed Cs₂PdSe₈: space group I4_1/acd, 44 atoms in the primitive cell, 36.47 Å³ per atom, 4.16 g/cm³", "Neighbours: Cs has 10 Se at 3.74 to 4.38 Å and 2 Pd at 4.21 Å [2 more Se at 4.71 Å]. Pd has 4 Se at 2.47 Å [PdSe₄ square]. Se1 has 1 Se at 2.37 Å, 1 Pd at 2.47 Å (Se–Se–Pd 112°) and 3 Cs (1 at 3.74, 1 at 3.76 and 1 at 4.06 Å). Se2 has 2 Se at 2.37 and 2.41 Å (107° apart) and 2 Cs at 3.85 and 4.38 Å.", "Formation energy: −0.518 eV per atom, from bcc Cs (space group Im-3m), fcc Pd (space group Fm-3m) and trigonal Se (space group P3_121).", "Magnetism: no moments survive from a start with parallel spins.", "Band gap (PBE): 1.24 eV, direct, at the zone-boundary point k = (1, 0, 0). Here k is in the reciprocal axes of the conventional cell."]}, "run_times": {"this_calculation": ["The learned potential PET-MAD, first guess at the structure, which DFT may not use (44 atoms): 11 s on 4 vCPUs (Intel Xeon).", "PBE single point (44 atoms, 2×2×2 k-mesh, spin-polarised): 58 s on 4 vCPUs (AMD EPYC).", "PBE relaxation, 3 runs (44 atoms): from 21 s (3×3×3 k-mesh, 2 steps) to 39 s (2×2×2 k-mesh, 7 steps) on 16 vCPUs, summing to 96 s.", "PBE single point with band energies (44 atoms, 2×2×2 k-mesh, bands at 10 k-points): 25 s on 16 vCPUs (AMD EPYC).", "PBE single point with band energies (44 atoms, 2×2×2 k-mesh, bands at 3 k-points): 28 s on 4 vCPUs (AMD EPYC).", "Together these used 39 vCPU-minutes."]}}